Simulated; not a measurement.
{"series": "RuO*, on the clean faces of conductors", "what_changes": "the face", "about": "These values are gathered from the members' own records, and the series may have further members that aren't given here. A pair of members is compared in the methods that have both. The methods disagree on it if two put it in opposite orders, each by more than any stated margin, and it's otherwise too close to tell if one is within that margin. Signs are counted likewise. A percentage is null where the mean size is within the margin. Agreement between methods doesn't show that they're right.", "quantities": [{"quantity": "the energy of Ru(solid) + H2O(g) → RuO* + H2(g), in eV", "methods_and_checks": ["Plane-wave PAW DFT. rev-vdW-DF2 made the structures and vibrations, from starts that learned potentials proposed, and r²SCAN+rVV10, optB88-vdW and RPBE are single points on those structures. optB88-vdW is close kin to rev-vdW-DF2, so their agreement shows little, and RPBE has no dispersion, so it binds large fragments too weakly. A star marks what is adsorbed. Each fragment is alone in its cell on a clean face, where a film that grows is crowded and rough. Energies are electronic, with no zero-point energy unless they say so. Against 9 binding energies of H, O and small molecules on Ru, Rh and Ir, derived from measurements, the mean absolute error was 0.33 eV (29% of the mean size) in rev-vdW-DF2, 0.49 (43%) in r²SCAN+rVV10, 0.33 (29%) in optB88-vdW and 0.29 (25%) in RPBE. In rev-vdW-DF2, all of them were too strong. RPBE's error is mostly that of NH₃ and two alkanes, which it binds too weakly or not at all. In rev-vdW-DF2, 7 differences between them of over 0.2 eV (0.61 on average) were 25% off, and 100% had the right sign. So rev-vdW-DF2 missed our pass mark (0.2 eV and 25%, with differences under 50% off and 85% right in sign). Trends between faces are barely tested. No measured case had a halogen, a precursor or a large ligand, or was on Mo or a compound. In all 26 whole reactions that were checked against tabulated enthalpies (of metal halides, carbonyls and RuO₄), all four methods put the way from the gaseous precursor to the film too far uphill, by a mean 1.6 to 1.9 eV a molecule (47% to 57% of the mean size). Their spread doesn't show this error, and how it's shared among the steps is unknown."], "members": [{"member": "CsCl-type RuSi(110)", "rev-vdW-DF2": 1.87, "r²SCAN+rVV10": 1.93, "optB88-vdW": 1.73, "RPBE": 1.79}, {"member": "Ru(0001)", "rev-vdW-DF2": 1.22, "r²SCAN+rVV10": 1.3, "optB88-vdW": 1.08, "RPBE": 1.2}, {"member": "Ru(10-11)", "rev-vdW-DF2": 0.38, "r²SCAN+rVV10": 0.34, "optB88-vdW": 0.29, "RPBE": 0.66}, {"member": "Ru(10-15)", "rev-vdW-DF2": -0.33, "r²SCAN+rVV10": -0.39, "optB88-vdW": -0.4, "RPBE": -0.05}, {"member": "RuAl(100)", "rev-vdW-DF2": 0.86, "r²SCAN+rVV10": 1.09, "optB88-vdW": 0.58, "RPBE": 0.85}, {"member": "RuAl(110)", "note": "In DFT 1 of its 5 starts didn't stay whole, and the lowest of those became Ru* + O*, so this minimum may be a high and short-lived one, whose energy is no guide to how strongly the face binds it.", "rev-vdW-DF2": 1.3, "r²SCAN+rVV10": 1.44, "optB88-vdW": 1.18, "RPBE": 1.3}], "agreement": {"margin": 0.05, "all methods but RPBE": {"on_each_member's_sign": {"agree": 6, "disagree": 0}, "on_each_pair's_order": {"agree": 15, "disagree": 0}}, "all methods": {"on_each_member's_sign": {"agree": 5, "disagree": 0, "too_close_to_tell": 1}, "on_each_pair's_order": {"agree": 15, "disagree": 0}}, "r²SCAN+rVV10 against rev-vdW-DF2": {"on_each_member's_sign": {"agree": 6, "disagree": 0}, "on_each_pair's_order": {"agree": 15, "disagree": 0}, "mean_difference": 0.0683, "mean_absolute_difference_as_percent_of_the_mean_size": 10.2, "mean_absolute_difference_in_changes_between_members_as_percent_of_their_mean_size": 14.2}, "optB88-vdW against rev-vdW-DF2": {"on_each_member's_sign": {"agree": 6, "disagree": 0}, "on_each_pair's_order": {"agree": 15, "disagree": 0}, "mean_difference": -0.14, "mean_absolute_difference_as_percent_of_the_mean_size": 14.1, "mean_absolute_difference_in_changes_between_members_as_percent_of_their_mean_size": 8.6}, "RPBE against rev-vdW-DF2": {"on_each_member's_sign": {"agree": 5, "disagree": 0, "too_close_to_tell": 1}, "on_each_pair's_order": {"agree": 15, "disagree": 0}, "mean_difference": 0.075, "mean_absolute_difference_as_percent_of_the_mean_size": 11.2, "mean_absolute_difference_in_changes_between_members_as_percent_of_their_mean_size": 19.2}}}]}